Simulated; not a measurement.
{"formula": "Ca2UH8", "space_group": "Immm", "property": "magnetic ordering temperature, exchange couplings and magnons", "method": {"name": "r²SCAN linear response, with a classical Monte Carlo", "program": "The DFT code and UppASD 6.0.2", "known_error": "Our tests had too few crystals with such spins to give its error."}, "notes": ["These values belong to the calculated collinear order, which may well not be the real one, and another order would have others.", "The spins are turned slightly, with all the electrons free to relax, and the energy is mapped on E = −Σ J e·e over pairs of unit vectors, so a positive J favours parallel spins.", "The response is on a k-mesh of 72 points, with 452 empty bands and a smearing of 0.05 eV.", "The Curie–Weiss temperature is much rougher than an ordering temperature, and can have the wrong sign where couplings compete.", "With the same couplings, quantum spins S would have mean-field and Curie–Weiss temperatures (S + 1)/S times as large as these classical ones.", "The remaining notes are on the crystal's structure and ground state.", "A partly filled 5f shell has several states in r²SCAN, and a calculation can end in one that is up to 0.1 eV per atom above the lowest, with another gap and another ranking of the magnetic orders.", "The ground state's moments on uranium are the spins alone, without the orbital moments that spin–orbit coupling brings. The real moments on uranium, and their order, may be quite different, or they may vanish.", "r²SCAN puts the filled 5f levels of uranium too high and the empty ones too low, so the real gap may be much wider than r²SCAN's.", "With spin–orbit coupling a gap in r²SCAN is usually too narrow, so it needn't be nearer the real one than the gap without.", "r²SCAN can choose the wrong magnetic order, or give one to a crystal that really has none."], "caution": "Some of these results are doubtful; see the notes after them.", "structure": {"cell": {"a": 3.569, "b": 5.565, "c": 11.068}, "sites": [["Ca", "4i", 0, 0, 0.3218], ["U", "2a", 0, 0, 0], ["H", "4h", 0, 0.2344, 0.5], ["H", "4j", 0.5, 0, 0.1368], ["H", "8l", 0, 0.2585, 0.152]], "relaxed_in": "r²SCAN", "starting_structure": "a calculated one from the Alexandria database"}, "values": {"neel_temperature_K": null}, "ground_state": {"method": "r²SCAN", "program": "dft", "energy_above_hull_meV_per_atom": 0, "magnetic_order": "antiferromagnetic"}, "notes_on_the_results": {"notes": ["Because of the f moments of U, none of the figures below is given as a value.", "In this calculation it is an insulator. Its spins are U 2.01 μB, with what they induce around them. Spin–orbit coupling is left out, and the functional describes the f moments of U badly, so what follows may be far from the truth.", "The chief couplings in meV, each with the first atom's number of such neighbours and how their spins lie: U–U +0.65 (1 at 3.57 Å, parallel), +0.05 (1 at 3.57 Å, opposed), −0.09 (2 at 5.57 Å, opposed), −0.07 (4 at 6.45 Å, half opposed), +0.03 (4 at 6.45 Å, half opposed), −0.08 (2 at 7.14 Å, opposed).", "All of one atom's couplings add up to: U +0.91 meV. In such a sum each counts as positive where it favours this order. The model fades them out between 7 and 14 Å, and each sum is of the faded ones, though the chief couplings are given whole. Pairs that the crystal's symmetry relates have different couplings in this order, which no Heisenberg model on a rigid lattice would give. The couplings are therefore averaged, and then add up to: U +0.34 meV. In the model, parallel spins lie 0.10 meV per spin above this order, with the structure held.", "Cooled in UppASD, the model ends in a spiral or canted state, 0.21 meV per spin below this order. That gain is 55.8% of the cooled state's energy. In that state the U–U pairs at 3.57 Å that are opposed in this order have a mean cosine of +1.00, and the U–U pairs at 7.14 Å that are opposed in this order have a mean cosine of +1.00. That is for the averaged couplings. With those that were calculated, a small turn lowers this order's energy.", "In a classical Monte Carlo (UppASD) the cooled state orders at 1.1 K, against 2.9 K in mean field. That state isn't the collinear order that was calculated. Couplings from small turns may not hold so far from the calculated order, so they suggest only that turning some spins would lower it. The Curie–Weiss temperature is +0.56 K for these classical spins.", "In our tests this response put near neighbours' couplings up to about 4 meV too far in favour of the order that it started from. With couplings as weak as these, that can decide whether the order is stable, and raise its temperature and its magnons' energies and speeds.", "The remaining notes are on the crystal's structure and ground state.", "In its magnetic order, a distortion shifts atoms by up to 0.03 Å, which is averaged out in the structure that is given."]}, "run_times": {"this_property": ["r²SCAN single point (44 atoms, 45 k-points, spin-polarised, light settings): 28 s on 16 vCPUs (Intel Xeon).", "r²SCAN single point with exchange couplings (44 atoms, 72 k-points, spin-polarised): 21 min on 32 vCPUs (Intel Xeon).", "UppASD, classical Heisenberg Monte Carlo temperature scan with the model's ground state (4 spins and 216 couplings per cell, supercells of some thousands of spins): 58 s on 16 vCPUs (AMD EPYC).", "Together these used 12 vCPU-hours."]}}